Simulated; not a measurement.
{"formula": "Al8SbAs7", "space_group": "F-43m", "property": "point defect", "of": {"defect": "C on Sb's site"}, "method": {"name": "HSE06 supercell at one k-point, with the atoms relaxed from where r²SCAN left them after a search in PBEsol, and corrected for its size, with r²SCAN's changes of energy in a larger supercell of 128 atoms", "program": "VASP 6.6.1, with our DFT code for the band gap and the permittivities, and pydefect 0.10.1 for the correction", "known_error": "Only two deep acceptors' levels were checked, which were 0.06 and 0.13 eV deeper than measured; those tests had no larger supercell and no relaxation in the hybrid."}, "notes": ["Charges from +1 to −1 were calculated, in a supercell of 64 atoms whose images lie 11.5 Å apart. There, at one mean-value k-point, away from Γ, VASP relaxed nine defect structures with PBEsol, and then, with r²SCAN, the best at each charge that the defect held. A relaxation stops, often at its first step in the second functional, once it is predicted to gain under 4 meV more in the first or 8 meV in the second, and that gain is counted. One that runs out of steps may have up to 50 meV left. The size correction (after Kumagai and Oba) uses a static permittivity of 10.5.", "Only the nearest neighbours are listed, so longer bonds may be left out.", "A shallow level's depth isn't the hybrid's own, since the model takes its mass and permittivity from the study in r²SCAN.", "The remaining notes are on the crystal's structure and ground state.", "The gap in r²SCAN is typically 20 to 30% too narrow, by our tests.", "With spin–orbit coupling a gap in r²SCAN is usually too narrow, so it needn't be nearer the real one than the gap without."], "caution": "Some of these results are doubtful; see the notes after them.", "values": {"host_band_gap_eV": 1.69, "stable_charges": [0, -1], "transition_levels": [{"charges": "0/-1", "above_valence_band_eV": 0.08, "below_conduction_band_eV": 1.61, "kind": "shallow acceptor"}]}, "structure": {"cell": {"a": 11.485}, "sites": [["Al", "16e", 0.13, 0.13, 0.13], ["Al", "16e", 0.6246, 0.6246, 0.6246], ["Sb", "4a", 0, 0, 0], ["As", "4b", 0.5, 0.5, 0.5], ["As", "24g", 0.5004, 0.25, 0.25]], "relaxed_in": "r²SCAN", "starting_structure": "an ordered model of a disordered alloy, made by putting other elements into a structure from the Materials Project or the Crystallography Open Database and relaxing it with the learned potential PET-OMat"}, "ground_state": {"method": "r²SCAN", "program": "our DFT code", "energy_above_hull_meV_per_atom": 20, "magnetic_order": "none"}, "notes_on_the_results": {"notes": ["VASP then relaxed the perfect cell and two of the defect's structures in HSE06, on the same lattice. The perfect cell's atoms moved by up to 0.01 Å, which gained 0.01 eV, and the defect's structures were given the same moves beforehand. The valence-band top is the perfect cell's highest level, moved by r²SCAN's step from its k-point to the true top. The gap of 1.69 eV is HSE06's by our DFT code on r²SCAN's structure, plus the 0.04 eV by which relaxing widened it at the cell's k-point. These values leave out spin–orbit coupling, which narrows the ground state's gap by 0.12 eV.", "With r²SCAN, VASP also relaxed the states that are stable or nearly so in a larger supercell, of 128 atoms whose images lie 16.2 Å apart, and corrected them likewise. That changed their energies by −0.11 eV at −1. HSE06 wasn't run in that cell, and its energies at those charges are given the same changes.", "As the Fermi level rises through the gap, the defect's charge goes from 0 to −1. (0/−1) is shallow: no deeper state of its hole was found, and a hydrogen-like model with a calculated band mass of 0.64 free-electron masses binds it by roughly 0.079 eV. No positive state was found to be stable in the gap.", "Counting from the valence-band top, the study from r²SCAN's energies, in HSE06's gap of 1.65 eV on r²SCAN's structure, has (0/−1) shallow, about 0.079 eV from the valence-band top by a hydrogen-like model.", "At a charge of −1, it has 4 Al at 2.01 Å, where Sb had 4 Al at 2.58 Å.", "In HSE06 some of the charge is in a band at a charge of 0, so that state is left out.", "The defect's own relaxation in HSE06 gained 0.01 eV at −1.", "These further numbers aren't settled. A state at a charge of 0 isn't counted, since some of the charge is in a band. If it is counted, then by HSE06's own states, at 0 and −1, (0/−1) lies 0.07 eV above the valence-band top. The energy of so spread a hole depends on the cell. At its one k-point, the perfect crystal's highest filled level lies 0.14 eV below the valence-band top, and the hole gains up to 0.09 eV by exchange with itself."]}, "run_times": {"this_property": ["Our DFT code, r²SCAN single point (16 atoms, 3×3×3 k-mesh): 7 s on 4 vCPUs (AMD EPYC).", "Our DFT code, HSE06 single point (16 atoms, 4×4×4 k-mesh): 30 s on 16 vCPUs (AMD EPYC).", "Our DFT code, r²SCAN single point with band energies (16 atoms, 4×4×4 k-mesh, bands at 4 k-points): 11 s on 4 vCPUs (AMD EPYC).", "Our DFT code, r²SCAN DFPT Γ-point phonons, permittivity and Born charges with their ground state (16 atoms, 4×4×4 k-mesh, 4×4×4 k-mesh for the density and further k-points of its own for the field's response): 36 s on 16 vCPUs (AMD EPYC).", "pydefect, finite-size charge corrections, 11 runs: 2 to 3 s each on 4 vCPUs (Intel Xeon), summing to 24 s.", "Its runs, timed or not, include those on the perfect crystal, and the semilocal search for the defect's structures."]}}